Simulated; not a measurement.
{"formula": "CaFeSiO4·H2O", "space_group": "Cc", "property": "refractive index and optical absorption", "method": {"name": "r²SCAN+U by independent particles, moved to HSE06's gap, without excitons, local fields, phonons or spin–orbit coupling", "program": "dft", "known_error": "We have no test on magnets, and in our tests on 54 other crystals with direct gaps over 1.2 eV, it missed the refractive index measured below the gap by 3% on average."}, "notes": ["In a magnet one shift for all transitions is crude, and those within an ion's own shell, which colour many such crystals, are missing.", "The onsets share the error of HSE06's gap. In our tests on 44 magnetic insulators of 3d metals, HSE06 missed the measured gap, mostly an edge of absorption, by 0.7 eV on average, and was usually too wide.", "The remaining notes are on the crystal's structure and ground state.", "In our tests on oxides, the gap in r²SCAN with a U missed measured ones by 0.5 eV on average, and was about as often too wide as too narrow.", "r²SCAN+U can choose the wrong magnetic order, or give one to a crystal that really has none."], "caution": "The crystal's structure or ground state is in some doubt; see the notes after the results.", "values": {"refractive_index_at_long_wavelengths": 1.69, "electronic_permittivity": 2.85, "refractive_index_at_589_nm": 1.71, "refractive_index_at_589_nm_by_polarisation": {"at 30° from a": 1.7, "along b": 1.71, "at 43° from c": 1.71}, "birefringence_at_long_wavelengths": 0.01, "birefringence_at_589_nm": 0.011, "abbe_number": 47, "onset_of_direct_absorption_at_1_per_μm_eV": 4.29, "onset_above_band_gap_eV": 0.94, "onset_of_direct_absorption_at_10_per_μm_eV": 5.92, "direct_absorption_at_589_nm_per_μm": 0, "efficiency_of_an_ideal_solar_cell_0.5_μm_thick_by_direct_absorption_percent": 0.1}, "structure": {"cell": {"a": 5.096, "b": 16.234, "c": 5.416, "beta": 103.36}, "sites": [["Ca", "4a", 0, 0.0716, 0], ["Fe", "4a", 0.1519, 0.2495, 0.353], ["H", "4a", 0.2987, 0.081, 0.5786], ["H", "4a", 0.4731, 0.0125, 0.7531], ["Si", "4a", 0.1671, 0.3659, 0.8769], ["O", "4a", 0.2556, 0.4574, 0.8085], ["O", "4a", 0.2941, 0.3019, 0.6952], ["O", "4a", 0.2936, 0.0413, 0.7154], ["O", "4a", 0.2919, 0.3414, 0.172], ["O", "4a", 0.3386, 0.1416, 0.3114]], "relaxed_in": "r²SCAN+U (U = 2.5 eV on Fe)", "starting_structure": "a calculated one from the Open Quantum Materials Database"}, "ground_state": {"method": "r²SCAN+U", "program": "dft", "energy_above_hull_meV_per_atom": 3, "magnetic_order": "antiferromagnetic"}, "notes_on_the_results": {"notes": ["Every transition is moved up by 0.66 eV, which makes the least direct gap 3.37 eV, as in HSE06. The band gap in HSE06 is 3.35 eV, and without phonons nothing is absorbed between the two.", "The transition across r²SCAN+U's least direct gap, at Γ, is forbidden or nearly so: its Kane energy 2|p|²/m is under 0.01 eV. The first transition at that point whose mean Kane energy is 1 eV or more lies 2.96 eV higher.", "Direct absorption that is under 1 per μm, but can still matter in a thick piece, begins at the least direct gap of 3.37 eV.", "Some polarisation reaches 1 per μm at 4.27 eV, and each has done so by 4.52 eV. But they don't all reach it at once until 5.29 eV.", "Up to 10 eV, the mean ε₂, smoothed by 0.1 eV, has a peak of 0.17 at 4.4 eV.", "The remaining notes are on the crystal's structure and ground state.", "The lowest calculated mixture of competing phases rests on the fitted energy of Fe, with which that metal's compounds are usually off by 0.1 eV for each of its atoms, and seldom by over 0.3. Alloys and other metal-rich compounds of Fe are left out in r²SCAN+U, and one of them might lower the mixture."]}, "run_times": {"this_property": ["HSE06 single point with band energies (20 atoms, 40 k-points, bands at 2 k-points, spin-polarised): 97 s on 16 vCPUs (Intel Xeon).", "r²SCAN+U single point with independent-particle optics (20 atoms, 216 k-points, 108-point k-mesh for the optics, 134 bands, k·p interpolation between the k-points, spin-polarised): 2.3 min on 16 vCPUs (Intel Xeon).", "r²SCAN+U single point with independent-particle optics (20 atoms, 216 k-points, 1 k-point for the optics, 50 empty bands, spin-polarised): 3.8 min on 16 vCPUs (Intel Xeon).", "Together these used 2.1 vCPU-hours."]}}